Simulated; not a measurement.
{"material": "amorphous SiO₂/largely crystalline HfO₂ with an oxide layer of 50% La and 50% W, at 10.9×10¹⁴ cations/cm²", "family": "thinner and thicker dipole layers between amorphous silica and largely crystalline hafnia", "design": {"dopant": "W", "codopant": "La", "share": 50, "cations": 12}, "added_cations_1e14_per_cm2": {"La": 5.44, "W": 5.44}, "method": "Learned potentials made this structure. NEP89 quenched the two films, and PET-MAD relaxed them, and then, with every mass set to 25 u, melted the middle of the stack at 5000 K, held it at 3200 K for 4.5 ps, cooled it to 1400 K in 9 ps and then to 100 K, and relaxed it. r²SCAN at 500 eV (PAW, Γ point, dipole correction) then relaxed it for up to 12 steps, towards 0.12 eV/Å. Atoms tagged 0 stayed where the potentials put them, and those tagged 2 moved as one body. The undoped stacks' and crystalline oxides' values were calculated beforehand in the DFT code, with the same PAW files. A threshold shift is the vacuum step of a blank, which is the same stack with a layer of HfO₂, less this stack's. The blank's layer has as many cations as this one. What HSE06 adds to the blank is taken from a blank with eight. No cell was tested for whether bonds still join the silica to the hafnia.", "check_against_measurements": "At this dose the method failed its check. With La, Al and Y, mean shifts from the blank were 0.37 V off, where predicting no shift gives 0.29, though the three came out in the measured order. From the stack with no layer, which wasn't the check's zero, they were 0.20 V off. The measured values were interpolated or scaled from other doses, and the other elements and quantities are unchecked at this one. Measured with La alone, in other stacks: −55 mV for each 10¹⁴/cm² (Suarez-Segovia et al., IEEE Electron Device Letters), and −0.35 V from a cap of unknown dose (Sato et al., VLSI Symposium 2008). No measured shift was compared for W.", "limits": "There is no silicon channel, gate metal or fixed charge, and the layer was put at the interface by hand. The potentials have no explicit long-range electrostatics. PET-MAD's energies favour large dipoles more than r²SCAN's do, so it probably exaggerates differences between layers. The slab's free faces can set its gap. The melt's height is fixed by an assumed volume for each oxide, which the added thickness mostly repeats.", "note": "This is one small glass. Its step scatters from glass to glass by 0.6 to 1.2 V, depending on the layer, so only the mean of many is a prediction. A state's shares are as the DFT code divides it among the atoms, and another division would give other shares.", "zero_of_the_shifts": "The blank only adds HfO₂ to HfO₂, which should shift nothing, yet its vacuum step lies 0.41 ± 0.05 V from that of the stack with no layer, for an unknown cause. So the zero of these shifts is unsure by about that much, and those from the blank were mostly more negative than the measured ones.", "threshold_shift_of_all_cells_V": {"mean": -0.725, "standard_error": 0.071, "cells": 125, "mean_from_the_stack_with_no_layer": -0.318}, "r2SCAN": {"vacuum_step_hafnia_less_silica_eV": 0.103, "slab_gap_eV": 2.51, "highest_filled_state_shares": {"O": 0.95, "Si": 0.0, "Hf": 0.05, "La": 0.0, "W": 0.0}, "lowest_empty_state_shares": {"O": 0.4, "Si": 0.03, "Hf": 0.0, "La": 0.0, "W": 0.57}, "threshold_shift_V": -1.449, "largest_force_left_eV_per_angstrom": 0.11, "dopants": {"La": {"effective_coordination_number": 5.89, "oxygen_bond_angstrom": 2.457, "share_of_its_oxygens_on_Si": 0.3, "share_of_its_oxygens_on_Hf": 0.26}, "W": {"effective_coordination_number": 4.83, "oxygen_bond_angstrom": 1.853, "share_of_its_oxygens_on_Si": 0.2, "share_of_its_oxygens_on_Hf": 0.37}}, "Si_O_Si_bridges": 42, "oxygens_on_one_Si": 12, "O_O_bonds": 0}, "HSE06_on_that_structure": {"vacuum_step_hafnia_less_silica_eV": 0.094, "slab_gap_eV": 3.556}, "structure_from_the_learned_potentials": {"cell_angstrom": [10.5, 10.5, 32.0], "elements": "O Si Si Si O O O Si O O O O O O O Si O O Si Si O O Si O O Si O O Si O Si O Si O Si O O O Si O O O O O Si Si O O O Si O O O O Si O O Si O O O O O Si O Si O Si Si Si O O O O Hf O O O Hf Hf O Hf O Hf Hf O O Hf O O O O Hf O O O O Hf Hf O O O Hf O O Hf O O O O Hf O Hf Hf O O Hf Hf Hf O O O O O O O O O Hf O O Hf Hf Hf Hf O O O O Hf O O O O O La O O O W O O O La W W W O O O O O O La O La O O O W O O O O O La La W O O O O O", "tags": "000101011001010100111011011100010111100000010000100101010111101011000101121212111112222212121112122222221121222112121211212212111121221211222111111111111111111111111111111111111111111", "positions_angstrom": [[7.743, 0.365, 5.6], [9.655, 6.299, 8.219], [7.18, 1.645, 6.476], [1.292, 2.081, 15.104], [1.966, 5.513, 5.803], [2.642, 4.08, 9.655], [10.245, 7.582, 7.434], [1.974, 8.958, 10.295], [1.667, 10.411, 10.964], [6.762, 8.245, 5.406], [7.498, 1.3, 8.054], [9.731, 0.775, 10.643], [8.402, 5.485, 7.569], [5.864, 8.306, 11.471], [0.429, 5.288, 8.141], [5.545, 8.799, 14.827], [3.124, 0.401, 6.827], [3.268, 7.054, 7.565], [4.665, 4.566, 12.691], [8.202, 0.729, 11.184], [7.108, 2.252, 14.057], [9.973, 4.476, 5.849], [7.43, 3.157, 12.797], [0.782, 3.219, 14.005], [5.882, 6.712, 7.394], [9.764, 7.308, 11.029], [8.532, 8.135, 11.652], [7.327, 10.324, 10.147], [1.796, 0.036, 7.697], [5.55, 1.588, 6.276], [4.544, 6.226, 8.152], [0.619, 8.097, 10.604], [3.195, 3.532, 8.243], [9.182, 6.631, 9.701], [2.326, 3.638, 11.156], [2.684, 1.382, 14.71], [10.024, 6.197, 12.153], [1.057, 1.199, 8.591], [6.973, 10.341, 8.602], [4.412, 6.795, 5.267], [4.245, 4.676, 7.769], [9.366, 8.758, 5.415], [4.045, 2.17, 8.352], [6.242, 4.201, 12.441], [7.913, 9.271, 5.995], [8.308, 4.665, 6.172], [7.144, 5.593, 5.368], [2.264, 9.379, 8.742], [7.737, 2.24, 11.466], [2.872, 6.86, 5.987], [5.365, 10.351, 8.244], [4.785, 6.564, 9.706], [7.734, 9.245, 7.644], [3.234, 8.23, 11.002], [6.051, 6.814, 5.782], [1.276, 2.407, 11.042], [7.751, 3.126, 6.146], [7.203, 8.754, 12.302], [1.533, 4.748, 12.042], [7.768, 10.333, 12.516], [3.436, 3.593, 19.828], [1.903, 3.441, 7.231], [6.706, 7.618, 18.907], [0.908, 4.65, 6.708], [3.778, 3.46, 11.852], [4.59, 7.322, 11.117], [0.64, 10.018, 6.726], [0.274, 8.526, 6.235], [4.538, 0.976, 7.394], [0.79, 1.09, 10.248], [1.712, 7.989, 5.597], [1.408, 2.859, 16.542], [3.224, 4.732, 17.569], [2.054, 5.782, 24.912], [1.932, 7.625, 21.548], [10.027, 2.287, 24.705], [5.669, 9.047, 20.977], [2.055, 9.283, 24.915], [4.868, 2.38, 22.595], [4.511, 5.683, 22.633], [3.551, 1.366, 21.455], [1.756, 4.185, 21.193], [3.96, 7.153, 18.326], [3.52, 9.282, 26.312], [6.185, 0.539, 25.21], [7.3, 2.29, 24.913], [4.772, 5.788, 24.728], [6.185, 7.536, 25.211], [8.736, 0.575, 22.422], [4.815, 0.536, 26.685], [8.571, 7.644, 22.721], [7.631, 4.039, 26.729], [7.052, 7.556, 21.221], [5.592, 0.516, 23.123], [5.684, 5.809, 20.944], [7.297, 9.288, 24.916], [0.632, 7.6, 23.072], [3.52, 2.281, 26.312], [8.777, 2.287, 26.293], [10.07, 7.537, 26.66], [7.629, 0.54, 26.728], [10.026, 5.786, 24.705], [3.519, 5.782, 26.31], [4.772, 9.287, 24.729], [6.065, 4.545, 18.835], [4.274, 5.386, 19.258], [2.372, 7.531, 26.729], [2.778, 9.47, 22.046], [2.372, 4.032, 26.728], [4.816, 7.533, 26.686], [0.941, 0.532, 25.193], [3.416, 7.35, 22.906], [1.83, 0.502, 21.041], [0.94, 4.032, 25.19], [0.612, 4.114, 23.038], [2.372, 0.531, 26.733], [7.202, 4.143, 20.694], [8.777, 5.786, 26.293], [9.688, 9.36, 22.609], [3.385, 3.962, 22.524], [10.071, 4.034, 26.661], [8.261, 5.903, 20.937], [10.068, 0.536, 26.661], [4.816, 4.035, 26.687], [9.941, 8.805, 14.849], [4.773, 2.289, 24.73], [2.128, 10.06, 17.078], [0.579, 5.918, 21.177], [4.659, 9.202, 22.646], [5.949, 7.483, 23.04], [2.055, 2.28, 24.915], [9.624, 5.752, 22.518], [0.94, 7.533, 25.191], [8.776, 9.286, 26.293], [9.875, 2.202, 22.636], [7.299, 5.787, 24.914], [6.007, 2.507, 20.945], [4.002, 2.215, 17.525], [7.63, 7.536, 26.727], [6.185, 4.037, 25.211], [10.026, 9.286, 24.705], [4.604, 9.5, 17.643], [2.252, 7.682, 16.469], [1.393, 7.888, 19.147], [8.846, 4.013, 13.06], [8.366, 0.38, 15.182], [3.069, 5.964, 20.849], [8.68, 3.778, 22.164], [5.948, 4.127, 23.086], [0.052, 4.733, 13.229], [0.754, 0.48, 23.02], [8.499, 4.797, 16.618], [7.222, 2.116, 16.788], [3.993, 6.156, 15.876], [7.273, 3.81, 17.421], [10.048, 8.595, 19.22], [2.8, 8.704, 18.042], [8.155, 3.447, 19.073], [0.195, 5.722, 14.64], [9.501, 7.358, 18.069], [2.018, 1.534, 19.101], [5.844, 10.352, 15.155], [5.869, 7.761, 16.104], [4.916, 2.221, 15.414], [0.123, 0.976, 15.094], [8.864, 7.141, 15.816], [1.092, 4.042, 19.141], [0.497, 9.266, 20.974], [4.442, 6.12, 12.206], [2.283, 3.082, 18.193], [4.222, 4.418, 14.22], [6.87, 8.326, 13.841], [4.073, 8.395, 14.349], [2.96, 9.781, 19.58], [0.773, 2.31, 21.193], [1.683, 9.434, 14.91], [4.767, 1.042, 19.364], [6.405, 8.944, 17.798], [8.651, 8.734, 20.425], [7.878, 9.142, 16.706], [10.053, 10.056, 18.344], [5.839, 4.355, 16.367], [6.769, 10.411, 18.698]]}, "structure_after_r2SCAN": {"cell_angstrom": [10.5, 10.5, 32.0], "elements": "O Si Si Si O O O Si O O O O O O O Si O O Si Si O O Si O O Si O O Si O Si O Si O Si O O O Si O O O O O Si Si O O O Si O O O O Si O O Si O O O O O Si O Si O Si Si Si O O O O Hf O O O Hf Hf O Hf O Hf Hf O O Hf O O O O Hf O O O O Hf Hf O O O Hf O O Hf O O O O Hf O Hf Hf O O Hf Hf Hf O O O O O O O O O Hf O O Hf Hf Hf Hf O O O O Hf O O O O O La O O O W O O O La W W W O O O O O O La O La O O O W O O O O O La La W O O O O O", "tags": "000101011001010100111011011100010111100000010000100101010111101011000101121212111112222212121112122222221121222112121211212212111121221211222111111111111111111111111111111111111111111", "positions_angstrom": [[7.743, 0.365, 5.6], [9.655, 6.299, 8.219], [7.18, 1.645, 6.476], [1.424, 2.108, 15.114], [1.966, 5.513, 5.803], [2.642, 4.091, 9.642], [10.245, 7.582, 7.434], [2.013, 8.954, 10.303], [1.704, 10.408, 10.96], [6.762, 8.245, 5.406], [7.498, 1.3, 8.054], [9.772, 0.791, 10.657], [8.402, 5.485, 7.569], [5.937, 8.309, 11.44], [0.429, 5.288, 8.141], [5.632, 8.812, 14.844], [3.124, 0.401, 6.827], [3.268, 7.054, 7.565], [4.753, 4.575, 12.686], [8.235, 0.729, 11.188], [7.205, 2.239, 14.061], [9.973, 4.476, 5.849], [7.506, 3.149, 12.804], [0.904, 3.222, 13.984], [5.882, 6.712, 7.394], [9.809, 7.292, 11.031], [8.605, 8.136, 11.673], [7.369, 10.336, 10.13], [1.796, 0.036, 7.697], [5.55, 1.588, 6.276], [4.544, 6.226, 8.152], [0.671, 8.075, 10.606], [3.195, 3.532, 8.243], [9.193, 6.659, 9.69], [2.402, 3.649, 11.163], [2.809, 1.404, 14.709], [10.079, 6.148, 12.106], [1.057, 1.199, 8.591], [6.973, 10.341, 8.602], [4.412, 6.795, 5.267], [4.245, 4.676, 7.769], [9.366, 8.758, 5.415], [4.045, 2.17, 8.352], [6.338, 4.223, 12.456], [7.913, 9.271, 5.995], [8.308, 4.665, 6.172], [7.144, 5.593, 5.368], [2.264, 9.379, 8.742], [7.764, 2.24, 11.453], [2.872, 6.86, 5.987], [5.365, 10.351, 8.244], [4.801, 6.57, 9.696], [7.734, 9.245, 7.644], [3.295, 8.246, 10.989], [6.051, 6.814, 5.782], [1.36, 2.403, 11.048], [7.751, 3.126, 6.146], [7.264, 8.745, 12.313], [1.632, 4.77, 12.042], [7.809, 10.325, 12.502], [3.494, 3.637, 19.853], [1.903, 3.441, 7.231], [6.764, 7.642, 18.952], [0.908, 4.65, 6.708], [3.881, 3.489, 11.798], [4.652, 7.333, 11.118], [0.64, 10.018, 6.726], [0.274, 8.526, 6.235], [4.538, 0.976, 7.394], [0.829, 1.098, 10.264], [1.712, 7.989, 5.597], [1.554, 2.918, 16.524], [3.326, 4.774, 17.592], [1.983, 5.826, 24.933], [1.935, 7.66, 21.589], [9.956, 2.331, 24.726], [5.666, 9.092, 20.99], [1.984, 9.327, 24.936], [4.86, 2.428, 22.614], [4.496, 5.73, 22.654], [3.548, 1.407, 21.482], [1.758, 4.221, 21.208], [4.041, 7.205, 18.376], [3.45, 9.325, 26.333], [6.114, 0.582, 25.231], [7.229, 2.334, 24.934], [4.702, 5.832, 24.749], [6.114, 7.58, 25.232], [8.726, 0.619, 22.406], [4.745, 0.579, 26.706], [8.538, 7.699, 22.76], [7.56, 4.082, 26.75], [7.055, 7.599, 21.252], [5.572, 0.559, 23.141], [5.697, 5.841, 20.969], [7.227, 9.332, 24.936], [0.592, 7.632, 23.083], [3.45, 2.325, 26.333], [8.706, 2.331, 26.314], [9.999, 7.581, 26.681], [7.558, 0.583, 26.749], [9.955, 5.83, 24.726], [3.448, 5.826, 26.331], [4.701, 9.331, 24.75], [6.145, 4.642, 18.828], [4.327, 5.436, 19.302], [2.302, 7.575, 26.75], [2.772, 9.513, 22.074], [2.302, 4.076, 26.749], [4.745, 7.577, 26.706], [0.87, 0.576, 25.214], [3.386, 7.392, 22.947], [1.839, 0.542, 21.05], [0.87, 4.076, 25.211], [0.587, 4.16, 23.051], [2.301, 0.575, 26.754], [7.22, 4.188, 20.714], [8.706, 5.83, 26.314], [9.67, 9.406, 22.614], [3.37, 4.004, 22.534], [10.0, 4.077, 26.682], [8.269, 5.95, 20.974], [9.997, 0.58, 26.682], [4.745, 4.079, 26.707], [10.04, 8.836, 14.909], [4.702, 2.332, 24.75], [2.204, 10.098, 17.118], [0.586, 5.954, 21.192], [4.65, 9.246, 22.667], [5.913, 7.52, 23.053], [1.984, 2.324, 24.935], [9.628, 5.808, 22.539], [0.869, 7.577, 25.211], [8.705, 9.33, 26.314], [9.866, 2.236, 22.644], [7.228, 5.831, 24.934], [6.008, 2.562, 20.966], [4.112, 2.253, 17.578], [7.56, 7.58, 26.748], [6.114, 4.081, 25.232], [9.955, 9.33, 24.726], [4.675, 9.542, 17.672], [2.368, 7.712, 16.484], [1.427, 7.935, 19.131], [8.94, 3.973, 13.05], [8.5, 0.408, 15.292], [3.084, 6.01, 20.869], [8.673, 3.81, 22.176], [5.916, 4.18, 23.111], [0.135, 4.712, 13.219], [0.724, 0.521, 23.031], [8.595, 4.824, 16.654], [7.314, 2.148, 16.825], [4.091, 6.157, 15.907], [7.355, 3.849, 17.453], [10.075, 8.626, 19.254], [2.864, 8.733, 18.09], [8.199, 3.47, 19.109], [0.254, 5.734, 14.607], [9.533, 7.365, 18.129], [2.087, 1.572, 19.114], [5.961, 10.356, 15.181], [5.938, 7.784, 16.125], [5.035, 2.23, 15.46], [0.251, 1.012, 15.126], [8.96, 7.163, 15.869], [1.166, 4.082, 19.129], [0.522, 9.293, 20.982], [4.528, 6.131, 12.199], [2.383, 3.117, 18.219], [4.3, 4.414, 14.205], [6.927, 8.301, 13.836], [4.166, 8.429, 14.333], [3.004, 9.803, 19.622], [0.791, 2.354, 21.208], [1.797, 9.457, 14.948], [4.83, 1.047, 19.427], [6.468, 8.972, 17.843], [8.678, 8.777, 20.465], [7.944, 9.151, 16.741], [10.072, 10.081, 18.362], [5.936, 4.374, 16.361], [6.856, 10.422, 18.751]]}, "run_times": ["melt and quench of 2 cells with the learned potential PET-MAD, 64 runs (183 atoms): 2,870 to 6,989 s each on 4 vCPUs (AMD EPYC, Intel Xeon).", "r²SCAN relaxation, 127 runs (183 atoms): 169 to 1,057 s each on 16 vCPUs (AMD EPYC, Intel Xeon).", "HSE06 single point, 3 runs (183 atoms): 567 to 1,254 s each on 16 vCPUs (AMD EPYC, Intel Xeon)."]}